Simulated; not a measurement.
{"formula": "Rb2CuI2Cl2", "space_group": "Cmce", "property": "refractive index and optical absorption", "method": {"name": "r²SCAN+rVV10 by independent particles, moved to HSE06's gap, without excitons, local fields, phonons or spin–orbit coupling", "program": "dft", "known_error": "We have no test on magnets, and in our tests on 54 other crystals with direct gaps over 1.2 eV, it missed the refractive index measured below the gap by 3% on average."}, "notes": ["Spin–orbit coupling, which is left out, narrows the band gap by an estimated 0.05 eV, and may move the onsets by as much.", "The onsets share the error of HSE06's gap. In our tests on 44 magnetic insulators of 3d metals, HSE06 missed the measured gap, mostly an edge of absorption, by 0.7 eV on average, and was usually too wide.", "The remaining notes are on the crystal's structure and ground state.", "Without a U, the gap in r²SCAN+rVV10 of a compound with moments on an open d shell can be several times too narrow.", "r²SCAN+rVV10 can choose the wrong magnetic order, or give one to a crystal that really has none."], "caution": "Some of these results are doubtful; see the notes after them.", "structure": {"cell": {"a": 17.153, "b": 7.316, "c": 7.316}, "sites": [["Rb", "8d", 0.3753, 0, 0], ["Cu", "4a", 0, 0, 0], ["I", "8d", 0.1601, 0, 0], ["Cl", "8f", 0, 0.2172, 0.2172]], "relaxed_in": "r²SCAN+rVV10", "starting_structure": "a calculated one, made by putting other elements into a structure from the Materials Project or the Crystallography Open Database and relaxing it with the learned potential PET-OMat"}, "values": {"refractive_index_at_long_wavelengths": 1.98, "electronic_permittivity": 3.92, "refractive_index_at_589_nm": 2.08, "refractive_index_at_589_nm_by_polarisation": {"along a": 2.39, "along b": 1.93, "along c": 1.97}, "birefringence_at_long_wavelengths": 0.271, "birefringence_at_589_nm": 0.469, "abbe_number": null, "onset_of_direct_absorption_at_1_per_μm_eV": 1.97, "onset_above_band_gap_eV": 0.02, "onset_of_direct_absorption_at_10_per_μm_eV": 2.06, "direct_absorption_at_589_nm_per_μm": 12, "efficiency_of_an_ideal_solar_cell_0.5_μm_thick_by_direct_absorption_percent": 21.5}, "ground_state": {"method": "r²SCAN+rVV10", "program": "dft", "energy_above_hull_meV_per_atom": 0, "magnetic_order": "antiferromagnetic"}, "notes_on_the_results": {"notes": ["Every transition is moved up by 1.11 eV, which makes the least direct gap 1.96 eV, as in HSE06. That is also its band gap, to within 0.02 eV.", "The transition across r²SCAN+rVV10's least direct gap is forbidden or nearly so: its Kane energy 2|p|²/m is under 0.01 eV. No transition at that point up to 3.0 eV higher has a mean Kane energy of 1 eV. But absorption is strong just above that gap, so the transition across the least direct gap doesn't describe the edge.", "The polarisations' onsets lie close together: their spread, from where one reaches 1 per μm to where all do, is 0.02 eV.", "Up to 9 eV, the mean ε₂, smoothed by 0.1 eV, has 6 peaks, of which the lowest in energy and the most prominent are 1.3 at 2.1 eV, 4.5 at 2.8 eV, 1.0 at 4.7 eV and 4.9 at 8.0 eV.", "Light of 589 nm lies above the direct gap, so the index there is the real part of a complex one, which we haven't tested and which can change fast with the wavelength. The mean index rises by 0.3513 from 656 to 486 nm, for an Abbe number of 3.0, which doesn't count, since the crystal absorbs at or near those wavelengths.", "Sunlight (AM1.5G) offers 15.6 mA/cm² above the band gap of 1.95 eV, of which a film 500 nm thick on a mirror, with no reflection at its front, absorbs 14.2. With only the radiative loss of a perfect absorber with that gap, a film's efficiency would be 21.5%. That is as uncertain as the absorption near the edge.", "The shift exceeds the gap that it corrects, so the strength of the absorption near the edge is uncertain. Where that absorption is strong, the index is uncertain too, even at long wavelengths. In a magnet one shift for all transitions is crude, and those within an ion's own shell, which colour many such crystals, are missing. If p, d or f levels of I form a band edge, spin–orbit coupling mixes them, which can brighten a weak or forbidden transition, though not one that parity forbids."]}, "run_times": {"this_property": ["HSE06 single point with band energies (28 atoms, 8 k-points, bands at 5 k-points, spin-polarised): 1.8 min on 32 vCPUs (Intel Xeon).", "r²SCAN+rVV10 single point with independent-particle optics (28 atoms, 48 k-points, 24-point k-mesh for the optics, 328 bands, k·p interpolation between the k-points, spin-polarised): 4.8 min on 16 vCPUs (Intel Xeon).", "r²SCAN+rVV10 single point with independent-particle optics (28 atoms, 48 k-points, 1 k-point for the optics, 46 empty bands, spin-polarised): 70 s on 16 vCPUs (Intel Xeon).", "Together these used 2.5 vCPU-hours."]}}